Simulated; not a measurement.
{"formula": "LaRhS3", "space_group": "Pnma", "property": "spin–orbit splittings at the band edges", "method": {"name": "r²SCAN with spin–orbit coupling", "program": "dft", "known_error": "In our tests on 11 semiconductors with no atom heavier than tellurium, r²SCAN's split-off energies were typically 5% under the measured ones (in Carrier and Wei, arXiv:cond-mat/0403409), while its gaps are usually too narrow, and its spin splittings have had only one test against measurement (Sakano et al., arXiv:1205.3005)."}, "notes": ["The bands, and so the gap, were made self-consistent with spin–orbit coupling, with no atom moved.", "The crystal has an inversion, which with time reversal keeps every level twofold, so no band's spins are split.", "Coordinates of k are in the reciprocal axes of the conventional cell."], "structure": {"cell": {"a": 7.827, "b": 3.829, "c": 13.073}, "sites": [["La", "4c", 0.0987, 0.25, 0.1708], ["Rh", "4c", 0.3307, 0.25, 0.9498], ["S", "4c", -0.002, 0.25, 0.4006], ["S", "4c", 0.1849, 0.25, 0.7879], ["S", "4c", 0.3395, 0.25, 0.5013]], "relaxed_in": "r²SCAN", "starting_structure": "a calculated one from the Alexandria database"}, "values": {"r²SCAN_gap_without_the_coupling_eV": 0.86, "r²SCAN_gap_with_the_coupling_eV": 0.86, "valence_top_at": "near k = (0.17, 0, 0.21)", "conduction_bottom_at": "near k = (0, 0.31, 0.42)", "valence_spin_splitting_meV": 0, "valence_spin_splitting_coefficient_α_eV_Å": 0, "conduction_spin_splitting_meV": 0, "conduction_spin_splitting_coefficient_α_eV_Å": 0}, "ground_state": {"method": "r²SCAN", "program": "dft", "energy_above_hull_meV_per_atom": 8, "magnetic_order": "none"}, "notes_on_the_results": {"notes": ["Without the coupling, neither edge is a threefold level that lies clear of the other bands, so no split-off energy is given.", "The remaining notes are on the crystal's structure and ground state.", "At its size, the gap in r²SCAN is typically 20 to 40% too narrow, by our tests, and can be under half the real one."]}, "run_times": {"this_property": ["r²SCAN+SOC single point with band energies (20 atoms, 36 k-points, with a search for the band edges over many further k-points): 34 s on 16 vCPUs (AMD EPYC)."]}}